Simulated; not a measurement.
{"formula": "Hf3Sn", "space_group": "P6_3/mmc", "property": "plasma frequency and Fermi velocity", "method": {"name": "r²SCAN", "program": "The DFT code and BoltzTraP2 26.3.1", "known_error": "In our tests on 28 metals, its plasma frequencies missed the measured ones by 13% in the median and were mostly too high, most of all in the magnets Fe and FeSn, at 1.7 and 2.6 times the measured."}, "notes": ["BoltzTraP2 interpolated the bands from 1615 irreducible k-points. The sums over the Fermi surface are at 300 K, without spin–orbit coupling. The plasma frequency is Drude's, unscreened. All electrons are taken to have one mean free path λ, which isn't calculated. Correlations that make electrons heavier are left out."], "structure": {"cell": {"a": 6.248, "c": 5.079}, "sites": [["Hf", "6h", 0.8334, 0.6668, 0.25], ["Sn", "2c", "1/3", "2/3", 0.25]], "relaxed_in": "r²SCAN", "starting_structure": "a calculated one from the Alexandria database"}, "values": {"plasma_frequency_eV": 3.22, "rms_fermi_velocity_1e5_m_per_s": 3.49, "resistivity_times_mean_free_path_1e-16_ohm_m2": 17.6, "lowest_plasma_frequency_eV": 2.9, "highest_plasma_frequency_eV": 3.76, "resistivity_times_mean_free_path_along_best_axis_1e-16_ohm_m2": 12.7, "resistivity_times_mean_free_path_along_worst_axis_1e-16_ohm_m2": 21.8}, "ground_state": {"method": "r²SCAN", "program": "dft", "energy_above_hull_meV_per_atom": 36, "magnetic_order": "none"}, "notes_on_the_results": {"notes": ["The plasma frequency is 2.90 eV in the ab plane and 3.76 along c, with a root mean square of 3.22. On their own k-mesh, these sums have 0.70 states per eV and atom at the Fermi level.", "The resistivity times λ is 21.8 × 10⁻¹⁶ Ω m² in the ab plane and 12.7 along c, with a harmonic mean of 17.6.", "The remaining notes are on the crystal's structure and ground state.", "Another structure of this formula, one from the Materials Project in space group I4/mmm, lies 22 meV per atom below the crystal."]}, "run_times": {"this_property": ["r²SCAN single point with band energies, 2 runs (8 atoms, 392 k-points): 29 s (bands at 50 k-points) and 37 s (bands at 112 k-points) on 4 vCPUs (Intel Xeon).", "r²SCAN single point with band energies, 7 runs (8 atoms, 392 k-points): from 11 s (bands at 270 k-points) to 36 s (bands at 320 k-points) on 16 vCPUs, summing to 2.8 min.", "BoltzTraP2, band interpolation and Boltzmann transport, 5 runs (8 atoms, 6 bands): from 3 s (50 irreducible k-points) to 23 s (1,615 irreducible k-points) on 4 vCPUs (AMD EPYC), summing to 41 s.", "Together these used 51 vCPU-minutes."]}}